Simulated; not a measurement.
{"formula": "Cs2AcNpSe4", "space_group": "P2/m", "property": "Bader charges", "method": {"name": "r²SCAN+rVV10, with Bader's analysis of the density", "program": "our DFT code", "known_error": "In our tests on over 100 crystals, our DFT code's and VASP's mean charges of an element differed by 0.01 e in the median, and by about 0.3 e at most, in perchlorates, where our DFT code's match a calculation with all the electrons."}, "notes": ["A Bader charge is not an oxidation state: in a salt it's usually smaller, and in an alloy it also counts how the atoms share the space.", "Our own script averages the atoms' charges, and gives any maximum of the density on a bond between two like atoms of a non-metal or metalloid to those atoms.", "The values leave out spin–orbit coupling.", "The remaining notes are on the crystal's structure and ground state.", "A partly filled 5f shell has several states in r²SCAN, and a calculation can end in one that is up to 0.1 eV per atom above the lowest, with another gap and another ranking of the magnetic orders.", "The ground state's moments on neptunium are the spins alone, without the orbital moments that spin–orbit coupling brings. The real moments on neptunium, and their order, may be quite different, or they may vanish.", "r²SCAN puts the filled 5f levels of neptunium too high and the empty ones too low, so the real gap may be much wider than r²SCAN's.", "With spin–orbit coupling a gap in r²SCAN+rVV10 is usually too narrow, so it needn't be nearer the real one than the gap without.", "r²SCAN+rVV10 can choose the wrong magnetic order, or give one to a crystal that really has none."], "caution": "The crystal's structure or ground state is in some doubt; see the notes after the results.", "values": {"mean_charges_e": {"Cs": 0.77, "Ac": 1.99, "Np": 1.82, "Se": -1.34}, "mean_basin_volumes_Å3": {"Cs": 39.4, "Ac": 26.0, "Np": 23.2, "Se": 40.3}}, "structure": {"cell": {"a": 7.757, "b": 4.476, "c": 8.715, "beta": 107.19}, "sites": [["Cs", "1a", 0, 0, 0], ["Cs", "1e", 0.5, 0.5, 0], ["Ac", "1f", 0, 0.5, 0.5], ["Np", "1g", 0.5, 0, 0.5], ["Se", "2m", 0.2439, 0, 0.6969], ["Se", "2n", 0.2808, 0.5, 0.309]], "relaxed_in": "r²SCAN+rVV10", "starting_structure": "a calculated one from the Alexandria database"}, "ground_state": {"method": "r²SCAN+rVV10", "program": "our DFT code", "energy_above_hull_meV_per_atom": 10, "magnetic_order": "ferromagnetic", "kind_of_order_is_decided_in_this_method": false}, "notes_on_the_results": {"notes": ["The remaining notes are on the crystal's structure and ground state.", "The magnetic order is undecided, since the lowest states are too close to rank with confidence.", "The gap depends on the order: in r²SCAN+rVV10 and on the same k-points, another state, with opposed spins and no net moment, has a gap that is 0.11 eV wider."]}, "run_times": {"this_property": ["Our DFT code, r²SCAN+rVV10 single point with Bader charges (8 atoms, 160 k-points, spin-polarised): 4.5 min on 16 vCPUs (Intel Xeon)."]}}